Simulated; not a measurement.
{"formula": "Li2CrTi2S6", "space_group": "C2/m", "property": "refractive index and optical absorption", "method": {"name": "r²SCAN by independent particles, moved to HSE06's gap, without excitons, local fields, phonons or spin–orbit coupling", "program": "dft", "known_error": "We have no test on magnets, and in our tests on 54 other crystals with direct gaps over 1.2 eV, it missed the refractive index measured below the gap by 3% on average."}, "notes": ["HSE06 can open a false gap in a magnetic chalcogenide, pnictide or intermetallic compound of V, Cr, Fe, Co or Ni that is really a metal, or make a real gap far too wide: in one of our tests three times the measured one.", "The onsets share the error of HSE06's gap. In our tests on 44 magnetic insulators of 3d metals, HSE06 missed the measured gap, mostly an edge of absorption, by 0.7 eV on average, and was usually too wide.", "The remaining notes are on the crystal's structure and ground state.", "r²SCAN can choose the wrong magnetic order, or give one to a crystal that really has none."], "caution": "Some of these results are doubtful; see the notes after them.", "values": {"refractive_index_at_long_wavelengths": 2.99, "electronic_permittivity": 8.95, "refractive_index_at_589_nm": 2.76, "refractive_index_at_589_nm_by_polarisation": {"along b": 2.46, "nearly perpendicular to the ab plane": 2.7, "at 7° from a": 3.52}, "birefringence_at_long_wavelengths": 0.719, "birefringence_at_589_nm": 1.062, "abbe_number": null, "onset_of_direct_absorption_at_1_per_μm_eV": 1.43, "onset_above_band_gap_eV": 0.34, "onset_of_direct_absorption_at_10_per_μm_eV": 1.78, "direct_absorption_at_589_nm_per_μm": 15, "efficiency_of_an_ideal_solar_cell_0.5_μm_thick_by_direct_absorption_percent": 23.9}, "structure": {"cell": {"a": 5.992, "b": 10.457, "c": 6.404, "beta": 107.01}, "sites": [["Li", "4g", 0, 0.1731, 0], ["Cr", "2c", 0, 0, 0.5], ["Ti", "4h", 0, 0.3455, 0.5], ["S", "4i", 0.2489, 0, 0.2626], ["S", "8j", 0.2335, 0.1663, 0.7223]], "relaxed_in": "r²SCAN", "starting_structure": "a calculated one from the Alexandria database"}, "ground_state": {"method": "r²SCAN", "program": "dft", "energy_above_hull_meV_per_atom": 20, "magnetic_order": "antiferromagnetic"}, "notes_on_the_results": {"notes": ["Every transition is moved up by 0.87 eV, which makes the least direct gap 1.11 eV, as in HSE06. The band gap in HSE06 is 1.09 eV, and without phonons nothing is absorbed between the two.", "The transition across r²SCAN's least direct gap is forbidden or nearly so: its Kane energy 2|p|²/m is under 0.01 eV. The first transition at that point whose mean Kane energy is 1 eV or more lies 2.41 eV higher.", "Direct absorption that is under 1 per μm, but can still matter in a thick piece, begins at the least direct gap of 1.11 eV.", "Some polarisation reaches 1 per μm at 1.34 eV, and at 1.86 eV all of them do, a spread of 0.52 eV. The first polarisation lies at 15° from a and the last at 3° from c, 61° apart. In between, the strongest absorption falls back to 1.8 per μm, at 1.63 eV.", "Up to 8 eV, the mean ε₂, smoothed by 0.1 eV, has peaks of 7.3 at 1.9 eV, 7.3 at 2.7 eV and 10 at 4.9 eV.", "Light of 589 nm lies above the direct gap, so the index there is the real part of a complex one, which we haven't tested and which can change fast with the wavelength. The mean index doesn't rise from 656 nm to 486, where it is 4.17 and 3.46, so it has no Abbe number.", "Sunlight (AM1.5G) offers 44.4 mA/cm² above the band gap of 1.09 eV, of which a film 500 nm thick on a mirror, with no reflection at its front, absorbs 32.9. With only the radiative loss of a perfect absorber with that gap, a film's efficiency would be 23.9%. That is as uncertain as the absorption near the edge.", "The shift exceeds the gap that it corrects, so the strength of the absorption near the edge is uncertain. Where that absorption is strong, the index is uncertain too, even at long wavelengths. In a magnet one shift for all transitions is crude, and those within an ion's own shell, which colour many such crystals, are missing.", "The remaining notes are on the crystal's structure and ground state.", "Calculated moments can open a gap as narrow as this crystal's in one that is really a metal, as r²SCAN's do in TaSe₂, though a real gap may also be wider."]}, "run_times": {"this_property": ["HSE06 single point with band energies (22 atoms, 24 k-points, bands at 4 k-points, spin-polarised): 40 s on 16 vCPUs (Intel Xeon).", "r²SCAN single point with independent-particle optics (22 atoms, 256 k-points, 187 bands, k·p interpolation between the k-points, spin-polarised): 2.9 min on 16 vCPUs (Intel Xeon).", "r²SCAN single point with independent-particle optics (22 atoms, 256 k-points, 1 k-point for the optics, 57 empty bands, spin-polarised): 2.5 min on 16 vCPUs (Intel Xeon).", "Together these used 97 vCPU-minutes."]}}